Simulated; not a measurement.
{"conductor": "MoP (WC type)", "boundary": "(42-61) twin boundary", "disorientation_deg": 42, "series": ["The resistance of grain boundaries in MoP (WC type): twins by 180° about the boundary's normal", "The resistance of the (42-61) twin boundary in WC type conductors"], "method": "Landauer transmission at zero bias between two semi-infinite perfect crystals, from plane-wave PAW DFT in our DFT code, in r²SCAN, PBEsol and LAK (the meta-GGA of Lebeda, Aschebrock and Kümmel), all on one structure. The junction's potential comes from a slab of 186 atoms, with about 15 Å or more of each crystal, k-points that span 57 Å or more, Fermi–Dirac occupations at 300 K and no search for lower electronic states. Each crystal's potential comes from a bulk run of its own. The plane waves fade out smoothly around 450 eV in r²SCAN, 300 eV in PBEsol and 570 eV in LAK. The conductance per area, G, is averaged over the electrons' energies at 300 K, with the atoms at rest, and is summed over 405 inequivalent k-points in r²SCAN, which the program refined. With G₁ and G₂ the perfect crystals' ballistic conductances, the specific resistance is 1/G − (1/G₁ + 1/G₂)/2, a formula that takes the arriving electrons' directions to be randomised. 1 fΩ m² is 10⁻¹⁵ Ω m². In r²SCAN, PBEsol and LAK we left out the program's second self-consistent run, at 300 K and on refined k-points.", "structure_found_by": "The clean boundary is flat, ordered and at 0 K. 1,078 trials on interatomic potentials, ranked by the learned potential PET-MAD, proposed its forms, at the crystal's own composition. r²SCAN relaxed the best in a periodic bicrystal, whose boundaries are about 12 Å apart, and this is the lowest that ended soundly, or the simplest that ties with it. It was then set between two perfect crystals at r²SCAN's lattice, which were held at the offset of that bicrystal's grains, and r²SCAN relaxed the 19 Å between them again, in a slab with about 7 Å or more of each.", "tests": "On 15 ordered grain boundaries in 11 conductors, 25 Å of each crystal in the slab changed the resistance by at most 0.5%. Relaxing a region about 10 Å thicker around each of those boundaries changed its resistance by at most 2%. As a second code, SIESTA with TBtrans repeated 200 of our smaller ordered boundaries in PBEsol, on the same structures and by the same formula. Of those, 95 had a guest, and 183 were drawn at random. It gave no result on 2 more. Our DFT code's whole resistance differed from SIESTA's by a median 1.3%, and by at most 20%.", "lab_check": "We found no usable measurement of the resistance of a boundary or fault in such a compound. On elemental metals' clean boundaries this method missed its lab check, as in earlier studies, since real polycrystals resisted up to several times as much.", "doubts": ["Some of these results are doubtful; see the notes after them."], "results": {"r²SCAN": {"specific_resistance_fOhm_m2": 2.85, "conductance_per_fOhm_m2": 0.2223, "perfect_crystal's_ballistic_conductance_per_fOhm_m2": 0.607, "percent_of_channels_reflected": 63.4, "program's_estimate_of_the_k_sum's_error_in_the_conductance_percent": 0.8}, "PBEsol": {"specific_resistance_fOhm_m2": 2.66, "conductance_per_fOhm_m2": 0.2347, "perfect_crystal's_ballistic_conductance_per_fOhm_m2": 0.625, "percent_of_channels_reflected": 62.5, "program's_estimate_of_the_k_sum's_error_in_the_conductance_percent": 0.7}, "LAK": {"specific_resistance_fOhm_m2": 3.05, "conductance_per_fOhm_m2": 0.2107, "perfect_crystal's_ballistic_conductance_per_fOhm_m2": 0.591, "percent_of_channels_reflected": 64.3, "program's_estimate_of_the_k_sum's_error_in_the_conductance_percent": 0.7}}, "range_across_methods_as_percent_of_their_mean": 13.7, "resistivity_that_one_such_boundary_across_a_line_every_10_nm_would_add_uOhm_cm": {"r²SCAN": 28.5, "PBEsol": 26.6, "LAK": 30.5}, "copper_calculated_likewise": {"boundary": "Σ5 (210)[001] symmetric tilt boundary", "specific_resistance_fOhm_m2": {"r²SCAN": 0.142, "PBEsol": 0.14, "LAK": 0.146}, "this_boundary's_over_that": {"r²SCAN": 20, "PBEsol": 19, "LAK": 21}}, "the_boundary": {"about": "In r²SCAN, for the clean boundary in the periodic bicrystal. A bond joins unlike atoms within 3.07 Å. An atom is disturbed if its neighbours lie, as a root mean square, over a tenth of the shortest bond from their places in either grain.", "lattice_constants_A": [3.235, 3.235, 3.181], "energy_J_m2": 1.819, "excess_volume_A3_per_A2": 0.3, "repeat's_area_A2": 55.2, "the_boundary's_plane_is": "no mirror or glide plane", "disturbed_atoms_per_nm2": 43.5, "net_bonds_missing_per_nm2": 10.9, "shortest_distances_A": {"bicrystal": {"Mo–Mo": 2.69, "Mo–P": 2.23, "P–P": 2.61}, "bulk": {"Mo–Mo": 3.18, "Mo–P": 2.45, "P–P": 3.18}}}, "its_electrons": {"method": "r²SCAN", "percent_reflected_at_0.15_eV_below_the_Fermi_level_at_it_and_0.15_eV_above": [64, 63, 65], "least_and_most_Bader_charge_e": {"between_the_crystals": {"Mo": [0.68, 0.89], "P": [-0.89, -0.64]}, "in_the_lower_crystal": {"P": -0.81, "Mo": 0.81}}}, "structure": {"repeat_in_the_plane_A": [[7.1379, 0.0, 0.0], [-3.472, 7.7349, 0.0]], "lower_crystal": {"fills_the_heights_below_A": 3.072, "vectors_A": [[7.1379, 0.0, 0.0], [-3.472, 7.7349, 0.0], [-2.8358, 1.344, 0.5223]], "atoms_A": [["Mo", 5.158, 2.326, 4.334], ["P", 4.473, 4.003, 5.988]]}, "atoms_between_A": [["Mo", 0.219, 7.37, 3.298], ["P", 0.906, 5.019, 3.373], ["Mo", 0.856, 0.983, 3.818], ["P", -1.937, 6.363, 3.898], ["Mo", 5.159, 2.326, 4.335], ["P", 2.371, 7.704, 4.424], ["Mo", 2.32, 3.673, 4.851], ["P", 3.009, 1.316, 4.944], ["Mo", -0.517, 5.015, 5.364], ["P", 0.171, 2.662, 5.469], ["Mo", 3.786, 6.351, 5.904], ["P", 4.472, 4.0, 5.986], ["Mo", 0.952, 7.696, 6.427], ["P", 1.628, 5.333, 6.519], ["Mo", 1.591, 1.313, 6.954], ["P", -1.198, 6.691, 7.033], ["Mo", 5.893, 2.652, 7.476], ["P", 6.584, 0.305, 7.552], ["Mo", 3.057, 3.987, 7.993], ["P", 3.73, 1.637, 8.07], ["Mo", 0.226, 5.353, 8.527], ["P", 0.903, 2.985, 8.617], ["Mo", -2.616, 6.675, 9.016], ["P", -1.929, 4.343, 9.11], ["Mo", 5.127, 0.286, 9.528], ["P", 2.375, 5.69, 9.602], ["Mo", 2.3, 1.629, 10.089], ["P", -0.497, 7.03, 10.262], ["Mo", -0.486, 2.945, 10.615], ["P", 0.156, 0.459, 10.833], ["P", 4.447, 2.091, 11.007], ["Mo", 3.685, 4.365, 11.046], ["Mo", 0.967, 5.63, 11.531], ["P", 1.642, 3.282, 11.92], ["P", -1.37, 4.662, 12.065], ["Mo", 4.06, 0.386, 12.474], ["P", 6.168, 1.686, 12.917], ["Mo", 3.452, 7.001, 12.995], ["P", 1.956, 0.369, 13.542], ["Mo", -0.76, 5.826, 13.865], ["Mo", 2.076, 4.409, 14.02], ["P", 1.442, 6.699, 14.185], ["Mo", 4.947, 3.092, 14.543], ["P", 4.175, 5.391, 14.692], ["Mo", 0.596, 1.68, 15.043], ["P", -0.038, 4.008, 15.201], ["P", 2.772, 2.703, 15.606], ["Mo", 3.439, 0.368, 15.614], ["Mo", 2.812, 6.778, 16.174], ["P", 5.593, 1.397, 16.177], ["Mo", -1.496, 5.405, 16.68], ["P", 1.294, 0.041, 16.723], ["Mo", 1.351, 4.052, 17.164], ["P", 0.662, 6.418, 17.268], ["Mo", 4.181, 2.729, 17.669], ["P", 3.492, 5.076, 17.796], ["Mo", -0.126, 1.378, 18.205], ["P", -0.805, 3.728, 18.313], ["Mo", 2.707, 0.033, 18.742], ["P", 2.033, 2.388, 18.815], ["Mo", 2.074, 6.425, 19.271], ["P", 4.857, 1.052, 19.332], ["Mo", -2.228, 5.081, 19.804], ["P", -2.909, 7.436, 19.87], ["Mo", 0.61, 3.734, 20.311], ["P", -0.076, 6.09, 20.398], ["Mo", 3.447, 2.392, 20.82], ["P", 2.76, 4.744, 20.92], ["Mo", 6.282, 1.045, 21.338], ["P", 5.595, 3.398, 21.441]], "upper_crystal": {"fills_the_heights_above_A": 21.656, "vectors_A": [[-7.1379, 0.0, 0.0], [3.472, -7.7349, 0.0], [2.8358, -1.344, 0.5223]], "atoms_A": [["Mo", -1.492, 5.409, 16.651], ["P", -0.807, 3.731, 18.305]]}}, "notes_on_the_results": {"doubts": ["In the transmission's longer slab r²SCAN leaves a force of 0.13 eV/Å on a relaxed atom."]}, "run_times": ["r²SCAN relaxation between two leads, in our DFT code (122 atoms): 20 s on one H100.", "r²SCAN transmission in our DFT code (186 atoms): 175 s on one H100.", "PBEsol transmission in our DFT code (186 atoms): 161 s on one H100.", "LAK transmission in our DFT code (186 atoms): 227 s on one H100."]}